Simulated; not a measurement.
{"formula": "Cs2Pd(N3)4", "space_group": "P2_1/c", "property": "spin–orbit splittings at the band edges", "method": {"name": "r²SCAN with spin–orbit coupling", "program": "dft", "known_error": "In our tests on 11 semiconductors with no atom heavier than tellurium, r²SCAN's split-off energies were typically 5% under the measured ones (in Carrier and Wei, arXiv:cond-mat/0403409), while its gaps are usually too narrow, and its spin splittings have had only one test against measurement (Sakano et al., arXiv:1205.3005)."}, "notes": ["The bands, and so the gap, were made self-consistent with spin–orbit coupling, with no atom moved.", "The crystal has an inversion, which with time reversal keeps every level twofold, so no band's spins are split.", "Coordinates of k are in the reciprocal axes of the conventional cell.", "The remaining notes are on the crystal's structure and ground state.", "r²SCAN makes azides too stable beside N₂. So an azide can seem stable though the real one would release energy by giving off N₂.", "The gap in r²SCAN is typically 20 to 30% too narrow, by our tests."], "values": {"r²SCAN_gap_without_the_coupling_eV": 1.91, "r²SCAN_gap_with_the_coupling_eV": 1.9, "valence_top_at": "zone-boundary point k = (0.5, 0, 0)", "conduction_bottom_at": "zone-boundary point k = (0.5, 0, 0)", "valence_spin_splitting_meV": 0, "valence_spin_splitting_coefficient_α_eV_Å": 0, "conduction_spin_splitting_meV": 0, "conduction_spin_splitting_coefficient_α_eV_Å": 0}, "structure": {"cell": {"a": 7.158, "b": 7.331, "c": 11, "beta": 104.83}, "sites": [["Cs", "4e", 0.2901, 0.161, 0.3184], ["Pd", "2a", 0, 0, 0], ["N", "4e", 0.1336, 0.5731, 0.3649], ["N", "4e", 0.1585, 0.6794, 0.6265], ["N", "4e", 0.1928, 0.6685, 0.0993], ["N", "4e", 0.2343, 0.5198, 0.0825], ["N", "4e", 0.2935, 0.6348, 0.3887], ["N", "4e", 0.4471, 0.6945, 0.4025]], "relaxed_in": "r²SCAN", "starting_structure": "a calculated one from the Open Quantum Materials Database"}, "ground_state": {"method": "r²SCAN", "program": "dft", "energy_above_hull_meV_per_atom": 285, "magnetic_order": "none"}, "notes_on_the_results": {"notes": ["Without the coupling, neither edge is a threefold level that lies clear of the other bands, so no split-off energy is given."]}, "run_times": {"this_property": ["r²SCAN+SOC single point with band energies (30 atoms, 24 k-points, with a search for the band edges over many further k-points): 31 s on 16 vCPUs (AMD EPYC)."]}}